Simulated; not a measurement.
{"formula": "La3HfBi5", "space_group": "P6_3/mcm", "property": "pair of antisites", "of": {"defect": "Hf and La on each other's sites", "charge": 0}, "method": {"name": "r²SCAN+rVV10 supercell, relaxed in a fixed cell", "program": "dft", "known_error": "It wasn't checked against measurement; in our tests larger cells changed it by up to 0.52 eV, and may change it by more where the two atoms aren't neighbours or leave their sites."}, "notes": ["Two nearby atoms of unlike elements, from among Bi, Hf and La, were exchanged in a supercell of 54 atoms that repeats every 9.8 Å, and all atoms were relaxed in the fixed cell.", "An element's sites are numbered in the order in which the structure lists them.", "The values leave out spin–orbit coupling."], "structure": {"cell": {"a": 9.812, "c": 6.507}, "sites": [["La", "6g", 0.3811, 0, 0.25], ["Hf", "2b", 0, 0, 0], ["Bi", "4d", "1/3", "2/3", 0], ["Bi", "6g", 0.7416, 0, 0.25]], "relaxed_in": "r²SCAN+rVV10", "starting_structure": "a measured one from the Crystallography Open Database"}, "values": {"energy_to_exchange_two_nearby_atoms_eV": 2.68}, "ground_state": {"method": "r²SCAN+rVV10", "program": "dft", "energy_above_hull_meV_per_atom": 0, "magnetic_order": "none"}, "notes_on_the_results": {"notes": ["The cheapest pair is Hf–La (4.08 Å), whose exchange takes 2.68 eV.", "The mean distance to the atoms that were nearest to each site goes from 3.07 to 3.23 Å with La on Hf's site (2 Hf and 6 Bi, which end at 3.16 to 3.40 Å) and from 3.44 to 3.33 Å with Hf on La's site (9 Bi, which end at 3.14 to 3.56 Å).", "A learned potential (PET-OMat) gave DFT its first guess, and found no other low minimum by pushing the atoms around this pair, leaving aside any in which it goes back. Further pairs were relaxed only with that potential, which puts Bi1–La (3.47 Å), Bi2–La (3.31 Å), Bi2–La (3.47 Å) and 3 more higher, though it can misrank them."]}, "run_times": {"this_property": ["The learned potential PET-OMat, relaxations of a supercell with an antisite pair (54 atoms, 7 defect positions): 48 s on 16 vCPUs (AMD EPYC).", "r²SCAN+rVV10 relaxation in a fixed cell, 2 runs (54 atoms, 18 k-points): 73 s (5 steps) and 88 s (4 steps) on 16 vCPUs (AMD EPYC).", "r²SCAN+rVV10 single point, 2 runs (18 atoms): 22 s (54 k-points) and 46 s (324 k-points) on 4 vCPUs.", "r²SCAN+rVV10 single point (54 atoms, 108 k-points): 3.0 min on 16 vCPUs (AMD EPYC).", "Together these used 1.8 vCPU-hours.", "Its runs, timed or not, include those on the perfect crystal."]}}